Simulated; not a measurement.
{"formula": "KTlSnSe2", "space_group": "C2/m", "property": "electric field gradients and quadrupole couplings", "method": {"name": "r²SCAN+rVV10", "program": "dft", "known_error": "In our tests on 74 crystals, 83 quadrupole couplings of various elements lay typically 10% from the measured ones, and within 25% four times in five, though small ones can be far off."}, "notes": ["The gradients are for atoms at rest. Vzz is the tensor's principal value of largest size. A coupling is the size of eQVzz/h, for the isotope's tabulated quadrupole moment Q (Stone, IAEA, INDC(NDS)-0833, 2021). A site's number counts its element's sites in the structure's order.", "Spin–orbit coupling is left out, which can move the gradients at and beside Tl and Sn. In our tests it moved some heavy elements' by next to nothing, and Bi's in Bi₂Se₃ by over half.", "We haven't compared a gradient at Tl with measurement, so the known error doesn't cover it.", "The remaining notes are on the crystal's structure and ground state.", "Without spin–orbit coupling, a narrow gap in r²SCAN+rVV10 of a compound of Sb, Te, Hg or Tl can be too wide as well as too narrow."], "caution": "Some of these results are doubtful; see the notes after them.", "structure": {"cell": {"a": 15.845, "b": 4.15, "c": 11.903, "beta": 123.32}, "sites": [["K", "4i", 0.2219, 0, 0.1835], ["Tl", "4i", 0.1033, 0, 0.4677], ["Sn", "4i", 0.4537, 0, 0.1122], ["Se", "4i", 0.1176, 0, 0.8129], ["Se", "4i", 0.3578, 0, 0.6802]], "relaxed_in": "r²SCAN+rVV10", "starting_structure": "a calculated one from the Alexandria database"}, "values": {"sites": {"K": {"Vzz_1e21_V_per_m2": 2.14, "asymmetry": 0.48, "Vzz_axis": "at 71° to its shortest bond (to Se)", "isotope": "39K", "quadrupole_coupling_size_MHz": 3.12, "highest_NQR_line_MHz": 1.62}, "Tl": {"Vzz_1e21_V_per_m2": -14.8, "asymmetry": 0.87}, "Sn": {"Vzz_1e21_V_per_m2": -16.9, "asymmetry": 0.17}, "Se1": {"Vzz_1e21_V_per_m2": -18.0, "asymmetry": 0.58}, "Se2": {"Vzz_1e21_V_per_m2": 17.6, "asymmetry": 0.18}}}, "ground_state": {"method": "r²SCAN+rVV10", "program": "dft", "energy_above_hull_meV_per_atom": 52, "magnetic_order": "none"}, "notes_on_the_results": {"notes": ["Where the asymmetry is near 1, Vzz's sign and axis say little."]}, "run_times": {"this_property": ["r²SCAN+rVV10 single point with electric field gradients (10 atoms, 120 k-points): 17 s on 16 vCPUs (Intel Xeon)."]}}